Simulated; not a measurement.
{"series": "HfCp2Cl2* + H* → HfCp2Cl* + HCl* (Cp is cyclopentadienyl, C5H5), on the clean faces of conductors", "what_changes": "the face", "about": "These values are gathered from the members' own records, and the series may have further members that aren't given here. A pair of members is compared in the methods that have both. The methods disagree on it if two put it in opposite orders, each by more than any stated margin, and it's otherwise too close to tell if one is within that margin. Signs are counted likewise. A percentage is null where the mean size is within the margin. Agreement between methods doesn't show that they're right.", "quantities": [{"quantity": "the barrier, as the rise from the reactants to the highest of them, the top and the products, in eV", "methods_and_checks": ["Plane-wave PAW DFT. rev-vdW-DF2 made the structures and vibrations, from starts that learned potentials proposed, and r²SCAN+rVV10, optB88-vdW and RPBE are single points on those structures. optB88-vdW is close kin to rev-vdW-DF2, so their agreement shows little, and RPBE has no dispersion, so it binds large fragments too weakly. A star marks what is adsorbed. Each fragment is alone in its cell on a clean face, where a film that grows is crowded and rough. Energies are electronic, with no zero-point energy unless they say so. Against 15 barriers of small molecules on Ru, Rh, Ir and NiAl, derived from measurements (three are those of functionals that match molecular beams, one of them RPBE), the mean absolute error was 0.41 eV (46% of the mean size) in rev-vdW-DF2, 0.50 (55%) in r²SCAN+rVV10, 0.35 (39%) in optB88-vdW and 0.16 (18%) in RPBE. On average rev-vdW-DF2 put the 7 from the gas 0.56 eV (77%) too low, the 5 splittings on the surface 0.29 eV (31%) too low and the 3 recombinations 0.28 eV (22%) too high. In rev-vdW-DF2, 29 differences between them of over 0.2 eV (0.87 on average) were 58% off, and 86% had the right sign. So rev-vdW-DF2 missed our pass mark (0.2 eV and 25%, with differences under 50% off and 85% right in sign). RPBE met it. Trends between faces are barely tested. No measured case had a halogen, a precursor or a large ligand, or was on Mo or a silicide. In all 26 whole reactions that were checked against tabulated enthalpies (of metal halides, carbonyls and RuO₄), all four methods put the way from the gaseous precursor to the film too far uphill, by a mean 1.6 to 1.9 eV a molecule (47% to 57% of the mean size). Their spread doesn't show this error, and how it's shared among the steps is unknown."], "members": [{"member": "HfN(100)", "note": "On the lowest proposed path DFT couldn't converge this step's saddle, so the barrier is only an estimate, which may be too high or too low. HfCp2Cl2* is taken as it lands from the gas, with no full bond from its Hf to the slab. A form with one may be much lower, and may be the one in which it lands on another face.", "rev-vdW-DF2": 2.13, "r²SCAN+rVV10": 2.35, "optB88-vdW": 2.29, "RPBE": 2.53}, {"member": "HfSi(210)", "note": "On the lowest proposed path DFT found no saddle, and its products relaxed straight back to the reactants. The path may rise further, so the barrier is a lower bound for it. No minimum was found for HCl on this face, so the barrier leaves out the products. With HCl as a gas they lie 2.03 eV above the reactants in rev-vdW-DF2, and 0.43 eV above this top, so freeing it takes at least that much more.", "rev-vdW-DF2": 1.6, "r²SCAN+rVV10": 1.72, "optB88-vdW": 1.68, "RPBE": 1.61}], "agreement": {"margin": 0.05, "all methods but RPBE": {"on_each_member's_sign": {"agree": 2, "disagree": 0}, "on_each_pair's_order": {"agree": 1, "disagree": 0}}, "all methods": {"on_each_member's_sign": {"agree": 2, "disagree": 0}, "on_each_pair's_order": {"agree": 1, "disagree": 0}}, "r²SCAN+rVV10 against rev-vdW-DF2": {"on_each_member's_sign": {"agree": 2, "disagree": 0}, "on_each_pair's_order": {"agree": 1, "disagree": 0}, "mean_difference": 0.17, "mean_absolute_difference_as_percent_of_the_mean_size": 9.1, "mean_absolute_difference_in_changes_between_members_as_percent_of_their_mean_size": 18.9}, "optB88-vdW against rev-vdW-DF2": {"on_each_member's_sign": {"agree": 2, "disagree": 0}, "on_each_pair's_order": {"agree": 1, "disagree": 0}, "mean_difference": 0.12, "mean_absolute_difference_as_percent_of_the_mean_size": 6.4, "mean_absolute_difference_in_changes_between_members_as_percent_of_their_mean_size": 15.1}, "RPBE against rev-vdW-DF2": {"on_each_member's_sign": {"agree": 2, "disagree": 0}, "on_each_pair's_order": {"agree": 1, "disagree": 0}, "mean_difference": 0.205, "mean_absolute_difference_as_percent_of_the_mean_size": 11.0, "mean_absolute_difference_in_changes_between_members_as_percent_of_their_mean_size": 73.6}}}]}